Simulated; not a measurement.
{"formula": "Sr2IrZn6", "space_group": "P-3m1", "property": "Mössbauer parameters", "of": {"nucleus": "193Ir"}, "method": {"name": "r²SCAN", "program": "dft", "known_error": "These runs use's own PAW data, which differ from the ground state's."}, "notes": ["Spin–orbit coupling is left out, which can move the gradients at and beside Ir. In our tests it moved some heavy elements' by next to nothing, and Bi's in Bi₂Se₃ by over half."], "values": {"sites": {"Ir": {"isomer_shift_mm_per_s": 0.08, "quadrupole_splitting_mm_per_s": -0.23, "Vzz_1e21_V_per_m2": -1.49, "asymmetry": 0, "Vzz_axis": "along c"}}}, "structure": {"cell": {"a": 5.83, "c": 5.952}, "sites": [["Sr", "2d", "1/3", "2/3", 0.1465], ["Ir", "1a", 0, 0, 0], ["Zn", "6i", 0.1687, 0.8313, 0.6679]], "relaxed_in": "r²SCAN", "starting_structure": "a calculated one from the Alexandria database"}, "ground_state": {"method": "r²SCAN", "program": "dft", "energy_above_hull_meV_per_atom": 71, "magnetic_order": "none"}, "notes_on_the_results": {"notes": ["The parameters are for atoms at rest. Velocities are for the γ ray of 73 keV. The splitting has the sign of eQVzz, for the ground level's tabulated quadrupole moment Q of +751 mb (Stone, IAEA, INDC(NDS)-0833, 2021).", "By Löwdin's projections in the DFT code, Ir's d orbitals hold 8.47 electrons, and dxy + dx²−y² − (dxz + dyz)/2 − dz² is +0.02, with z along the axis of Vzz. These counts move charge from anions to cations, so they compare only between sites with like neighbours, and to about 0.03 electron. A positive imbalance makes Vzz more positive, but uneven p orbitals, which aren't counted, often outweigh it.", "The isomer shift is against Ir metal, from the density at the nucleus by a straight line that is fitted to the measured shifts of 7 sites. So few sites make the known error itself unsure, and five of them are complex ions, which we calculated in salts of our own choice."]}, "run_times": {"this_property": ["r²SCAN single point with electric field gradients (9 atoms, 2,688 k-points): 49 s on 4 vCPUs (Intel Xeon).", "r²SCAN single point with electric field gradients on a coarser k-mesh as a check (9 atoms, 1,152 k-points): 28 s on 4 vCPUs (Intel Xeon).", "r²SCAN single point (9 atoms, 675 k-points): 17 s on 4 vCPUs (AMD EPYC).", "Together these used 6.3 vCPU-minutes."]}}